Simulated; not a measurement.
{"formula": "CeCr2Al20", "space_group": "Fd-3m", "property": "Bader charges", "method": {"name": "r²SCAN, with Bader's analysis of the density", "program": "our DFT code", "known_error": "In our tests on over 100 crystals, our DFT code's and VASP's mean charges of an element differed by 0.01 e in the median, and by about 0.3 e at most, in perchlorates, where our DFT code's match a calculation with all the electrons."}, "notes": ["Sites are numbered by element in the order of the structure's list, and are given only where an element's atoms differ by 0.05 e or more.", "A Bader charge is not an oxidation state: in a salt it's usually smaller, and in an alloy it also counts how the atoms share the space.", "Our own script averages the atoms' charges, and gives any maximum of the density on a bond between two like atoms of a non-metal or metalloid to those atoms.", "Electrons between the atoms, as in an electride, count as an atom's unless the density has a maximum there.", "The remaining notes are on the crystal's structure and ground state.", "r²SCAN leaves the 4f electron of trivalent Ce at the Fermi level, which can make an insulator a metal. A partly filled 4f shell has several states in r²SCAN, and a calculation can end in one that is up to 0.1 eV per atom above the lowest.", "r²SCAN can give a metal moments that are too large, or that the real one lacks, and can choose the wrong order."], "values": {"mean_charges_e": {"Ce": 1.05, "Cr": -1.54, "Al": 0.1}, "charges_of_unlike_sites_e": {"Al1": 0.05, "Al2": 0.19, "Al3": 0.07}, "mean_basin_volumes_Å3": {"Ce": 20.6, "Cr": 18.9, "Al": 15.7}}, "structure": {"origin_choice": 2, "cell": {"a": 14.375}, "sites": [["Ce", "8a", 0.125, 0.125, 0.125], ["Cr", "16d", 0.5, 0.5, 0.5], ["Al", "16c", 0, 0, 0], ["Al", "48f", 0.4894, 0.125, 0.125], ["Al", "96g", 0.0584, 0.0584, 0.3263]], "relaxed_in": "r²SCAN", "starting_structure": "a measured one from the Crystallography Open Database"}, "ground_state": {"method": "r²SCAN", "program": "our DFT code", "energy_above_hull_meV_per_atom": 0, "magnetic_order": "ferromagnetic"}, "run_times": {"this_property": ["Our DFT code, r²SCAN single point with Bader charges (46 atoms, 5×5×5 k-mesh, spin-polarised): 4.7 min on 16 vCPUs (AMD EPYC)."]}}